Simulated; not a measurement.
{"formula": "BaIrF6", "space_group": "R-3", "property": "surface energy and band edges", "of": {"face": "(1 0 -1 0)", "termination": "F, with half a plane of F at 0.44 Å and F at 1.04 Å beneath it as cut"}, "method": {"name": "r²SCAN on a slab", "program": "dft", "known_error": "Magnets with a gap are untested, and on ten faces of other crystals ionisation energies were on average 0.8 eV too low in r²SCAN and 0.4 eV off in HSE06, and up to 1.7 and 1.1 too low."}, "notes": ["The slab was started in the crystal's magnetic order, and no other was tried at the face.", "The band edges are the crystal's own, and leave out the face's states in the gap.", "The moments are sizes, for each element's outermost atoms, however deep those lie. Each is within a sphere whose radius is about 0.4 of its atom's shortest bond, so a change in that bond at the face changes the value by that alone.", "The cut isn't flat, but goes round some atoms.", "The cut breaks 15.0 Ba–F (2.76 to 2.83 Å) bonds per nm², for the two new faces together.", "The slab's atoms weren't shaken in DFT, so any distortion that orders the orbitals at the face may have been missed. In our tests with a U on six faces whose ions have a choice of orbitals, shaking lowered two surface energies, by 12 and 23%.", "The slab is bare and stoichiometric. A learned potential (PET-OMat) chose its cut and starting positions, from which r²SCAN relaxed it, with its middle held. A reconstruction may have been missed.", "The remaining notes are on the crystal's structure and ground state.", "With spin–orbit coupling a gap in r²SCAN is usually too narrow, so it needn't be nearer the real one than the gap without.", "The magnetic orders were compared without spin–orbit coupling, which is strong on Ir, and can change which is lowest.", "r²SCAN can choose the wrong magnetic order, or give one to a crystal that really has none."], "caution": "The crystal's structure or ground state is in some doubt; see the notes after the results.", "values": {"surface_energy_J_per_m2": 0.34, "ionisation_energy_eV": 6.79, "electron_affinity_eV": 6.21, "gap_at_face_eV": 0.3, "filled_surface_states_above_valence_top_eV": 0.28, "tensile_surface_stress_averaged_over_directions_N_per_m": 0.5, "outer_atoms_move_out_from_slab_middle_A": {"F": -0.03}, "moment_within_spheres_of_topmost_atoms_μB": {"Ir": 0.54}, "their_moment_within_spheres_in_the_crystal_μB": {"Ir": 0.51}}, "structure": {"cell": {"a": 7.387, "c": 7.267}, "sites": [["Ba", "3a", 0, 0, 0], ["Ir", "3b", 0, 0, 0.5], ["F", "18f", 0.068, 0.2318, 0.6664]], "relaxed_in": "r²SCAN", "starting_structure": "a measured one from the Crystallography Open Database", "slab": {"atoms": 64, "thickness_A": 17.1, "surface_cell": {"a": 7.27, "b": 7.35, "gamma": 92.0}}}, "ground_state": {"method": "r²SCAN", "program": "dft", "energy_above_hull_meV_per_atom": 0, "magnetic_order": "ferromagnetic", "kind_of_order_is_decided_in_this_method": false}, "notes_on_the_results": {"notes": ["A calculation of the band edges in HSE06 failed, since the slab's spins changed in one of its runs.", "The values leave out spin–orbit coupling, which takes the crystal's gap from 0.58 to 0.46 eV, and can move both band edges.", "The remaining notes are on the crystal's structure and ground state.", "Learned potentials relaxed some other structures of this formula and put them higher, and DFT didn't calculate them, so one may still be lower.", "The magnetic order is undecided, since the lowest states are too close to rank with confidence.", "A distortion to a lower symmetry strains the crystal by up to 2.4% and shifts atoms by up to 0.02 Å, which is averaged out in the structure that is given.", "Without a U, the gap in r²SCAN of a compound with moments on an open d shell can be several times too narrow."]}, "run_times": {"this_property": ["The learned potential PET-OMat, first guess at the structure, which DFT may not use (8 atoms): 8 s on 4 vCPUs (Intel Xeon).", "The learned potential PET-OMat, screening and relaxations of candidate slabs, 3 runs (at most 96 atoms): from 87 s (1 face) to 7.6 min (14 faces) on 16 vCPUs, summing to 11 min.", "r²SCAN relaxation in a fixed cell, 8 runs (spin-polarised, cell with vacuum): from 57 s (24 atoms, 20 k-points, 7 steps) to 8.4 min (96 atoms, 20 k-points, 5 steps) on 16 vCPUs, summing to 29 min.", "r²SCAN single point, 12 runs (spin-polarised): from 15 s (8 atoms, 300 k-points) to 11 min (96 atoms, 40 k-points, cell with vacuum) on 16 vCPUs (AMD EPYC), summing to 34 min.", "r²SCAN single point with band energies, 3 runs (spin-polarised, cell with vacuum): from 2.3 min (40 atoms, 30 k-points, bands at 29 k-points) to 14 min (96 atoms, 40 k-points, bands at 17 k-points) on 16 vCPUs (AMD EPYC), summing to 26 min.", "r²SCAN single point with band energies, 2 runs (8 atoms, bands at 1 k-point, spin-polarised): 13 s (75 k-points) and 26 s (168 k-points) on 4 vCPUs (AMD EPYC).", "HSE06 single point with band energies (8 atoms, 75 k-points, bands at 7 k-points, spin-polarised): 66 s on 16 vCPUs (AMD EPYC).", "HSE06 single point, 2 runs (spin-polarised, cell with vacuum): 21 min (24 atoms, 12 k-points) and 2.0 h (40 atoms, 9 k-points) on 16 vCPUs (AMD EPYC).", "HSE06 single point (64 atoms, 6 k-points, spin-polarised, cell with vacuum): 2.8 h on 32 vCPUs (AMD EPYC).", "HSE06 single point, with its SCF unconverged (40 atoms, 9 k-points, spin-polarised, cell with vacuum): 3.6 min on 16 vCPUs (AMD EPYC).", "Together these used 156 vCPU-hours.", "These runs were for 3 cuts of its faces together."]}}